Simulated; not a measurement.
{"formula": "Cs3Rb2NaCl6", "space_group": "C2/m", "property": "Bader charges", "method": {"name": "r²SCAN+rVV10, with Bader's analysis of the density", "program": "our DFT code", "known_error": "In our tests on over 100 crystals, our DFT code's and VASP's mean charges of an element differed by 0.01 e in the median, and by about 0.3 e at most, in perchlorates, where our DFT code's match a calculation with all the electrons."}, "notes": ["A Bader charge is not an oxidation state: in a salt it's usually smaller, and in an alloy it also counts how the atoms share the space.", "Our own script averages the atoms' charges, and gives any maximum of the density on a bond between two like atoms of a non-metal or metalloid to those atoms.", "The remaining notes are on the crystal's structure and ground state.", "The gap of a halide in r²SCAN+rVV10 is typically 25 to 35% too narrow, by our tests."], "values": {"mean_charges_e": {"Cs": 0.85, "Rb": 0.85, "Na": 0.9, "Cl": -0.86}, "mean_basin_volumes_Å3": {"Cs": 39.0, "Rb": 28.4, "Na": 10.6, "Cl": 39.1}}, "structure": {"cell": {"a": 8.017, "b": 13.804, "c": 8.132, "beta": 109.16}, "sites": [["Cs", "2a", 0, 0, 0], ["Cs", "4g", 0, 0.3253, 0], ["Rb", "4h", 0, 0.1648, 0.5], ["Na", "2d", 0, 0.5, 0.5], ["Cl", "4i", 0.2673, 0, 0.7274], ["Cl", "8j", 0.2244, 0.3467, 0.7158]], "relaxed_in": "r²SCAN+rVV10", "starting_structure": "a calculated one from the Alexandria database"}, "ground_state": {"method": "r²SCAN+rVV10", "program": "our DFT code", "energy_above_hull_meV_per_atom": 53, "magnetic_order": "none"}, "run_times": {"this_property": ["Our DFT code, r²SCAN+rVV10 single point with Bader charges (12 atoms, 96 k-points): 7 s on 16 vCPUs (AMD EPYC)."]}}